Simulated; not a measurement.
{"fragment": "CH3NH", "formula": "CH4N", "face": "tetragonal MoSi₂(110)", "about": "Part of a network of reactions for the thermal atomic layer deposition of MoSi2 on itself. The slab was cut from the crystal at rev-vdW-DF2's lattice (a = 3.215, c = 7.867 Å), and is 6.8 Å thick, with its lowest 50% of atoms held and Mo and Si outermost. In rev-vdW-DF2 its surface energy is 8% above that of the lowest face that was tried, (112), at chemical potentials midway between those of the film's equilibria with its two neighbouring solids. In rev-vdW-DF2's tests of this slab with Cl, CO and an adatom, a finer k-mesh than the energies' moved an energy of adsorption by up to 0.005 eV (0.2%), a wider cell (where the site was the same) by 0.007 eV (0.3%), and more held layers by 0.04 eV (2.1%), where the percentages are of those energies' mean size. The film is taken to be this form of the crystal, though it may grow in another, or be amorphous.", "method": "Plane-wave PAW DFT. rev-vdW-DF2 made the structures and vibrations, from starts that learned potentials proposed, and r²SCAN+rVV10, optB88-vdW and RPBE are single points on those structures. optB88-vdW is close kin to rev-vdW-DF2, so their agreement shows little, and RPBE has no dispersion, so it binds large fragments too weakly. A star marks what is adsorbed. Each fragment is alone in its cell on a clean face, where a film that grows is crowded and rough. Energies are electronic, with no zero-point energy unless they say so. The slab is Mo28Si56, with its lowest 42 atoms held, in a cell of 1.25 nm² by 25 Å, with a dipole correction. Its k-mesh is 2×2 shifted for structures and 3×3 for energies, which are extrapolated from a Gaussian smearing of 0.2 eV. Each energy had a search for lower electronic states. rev-vdW-DF2's also tested for a magnet, and the other methods have spin only where it found one. Free molecules and solids were relaxed in rev-vdW-DF2 too, in cells and meshes of their own, and each method has one cutoff for them and the slab. Atoms count as bonded within 1.22 times the sum of their covalent radii plus 0.1 Å, and hollows of different stacking aren't told apart. Wavenumbers are with the slab held still, so by the reduced mass the stretch of a bond to one of its atoms is too low, by up to about half where that atom is much the lighter.", "search": "The learned potential PET-MAD relaxed 40 starts, which were made by docking it at random sites. It then tried 16 changes to the lowest. Another learned potential relaxed 96 more starts. DFT relaxed 4 of the proposed structures.", "known_errors": ["Against 9 binding energies of H, O and small molecules on Ru, Rh and Ir, derived from measurements, the mean absolute error was 0.33 eV (29% of the mean size) in rev-vdW-DF2, 0.49 (43%) in r²SCAN+rVV10, 0.33 (29%) in optB88-vdW and 0.29 (25%) in RPBE. In rev-vdW-DF2, all of them were too strong. RPBE's error is mostly that of NH₃ and two alkanes, which it binds too weakly or not at all. In rev-vdW-DF2, 7 differences between them of over 0.2 eV (0.61 on average) were 25% off, and 100% had the right sign. So rev-vdW-DF2 missed our pass mark (0.2 eV and 25%, with differences under 50% off and 85% right in sign). Trends between faces are barely tested. No measured case had a halogen, a precursor or a large ligand, or was on Mo or a compound.", "A random 75 early fragments were searched again, about three times as hard and from another seed. In rev-vdW-DF2 that found a state over 0.1 eV lower (3% of a mean formation energy) in 6 of them, by at most 0.8 eV. The larger ones among them had had about 50 to 65 starts on PET-MAD, where later ones have 112."], "first_starts_that_became_something_else_on_PET-MAD": {"CH2NH* + H*": 3}, "formation_energy_eV": {"reaction": "CH4(g) + NH3(g) → CH3NH* + 1.5 H2(g)", "rev-vdW-DF2": 0.05, "r²SCAN+rVV10": 0.16, "optB88-vdW": 0.0, "RPBE": 0.87, "range": "0.87 eV, 322% of their mean size (0.16 eV without RPBE)", "signs": "too near zero to tell"}, "in_rev-vdW-DF2": {"bonded": "N to 1 Mo and 1 Si", "bonds_to_the_slab_Å": {"N5–Si(s)": [1.86], "N5–Mo(s)": [2.32]}, "own_bonds_Å": {"C1–H2": 1.1, "C1–H3": 1.1, "C1–H4": 1.1, "C1–N5": 1.48, "N5–H6": 1.03}, "bader_charge_e": -0.69, "bader_charges_e": {"C1": 0.31, "H2": 0.01, "H3": 0.01, "H4": 0.01, "N5": -1.37, "H6": 0.34}, "work_function_eV": {"clean": 4.45, "with_it": 4.07}, "d_band_centre_of_the_bonded_atoms_when_clean_eV": -0.11, "largest_move_of_a_slab_atom_Å": 0.27, "wavenumbers_cm-1": "120 143 172 304 327 459 773 1007 1040 1097 1332 1385 1427 1440 2916 2987 3002 3297", "poses_and_their_eV_above_it_on_the_structures_mesh": [["N to 1 Mo and 1 Si", 0.0], ["N to 1 Mo and 1 Si", 0.02], ["N to 1 Mo", 0.27]], "structure_Å": "C1 0.00 0.00 2.84; H2 -0.45 0.74 3.52; H3 0.18 -0.94 3.39; H4 0.97 0.39 2.50; N5 -0.88 -0.25 1.69; H6 -1.81 -0.53 2.04; Si(s) -1.16 0.88 0.23; Mo(s) -0.36 -1.73 -0.03"}, "run_times": ["a search for a fragment's poses with the learned potential PET-MAD (90 atoms): 182 s on 16 vCPUs (AMD EPYC).", "relaxations with a learned potential, and not DFT (90 atoms): 17 s on one shared H100.", "rev-vdW-DF2 relaxation of a slab, 5 runs (84 to 90 atoms): 23 to 243 s each on 16 vCPUs (AMD EPYC).", "rev-vdW-DF2 single point on a slab, with a search for lower electronic states, 3 runs (84 to 90 atoms): 23 to 492 s each on 16 vCPUs (AMD EPYC).", "r²SCAN+rVV10 single point on a slab, with a search for lower electronic states, 2 runs (84 to 90 atoms): 89 to 300 s each on 16 vCPUs (AMD EPYC, Intel Xeon).", "optB88-vdW single point on a slab, with a search for lower electronic states, 2 runs (84 to 90 atoms): 34 to 125 s each on 16 vCPUs (AMD EPYC, Intel Xeon).", "RPBE single point on a slab, with a search for lower electronic states, 2 runs (84 to 90 atoms): 37 to 47 s each on 16 vCPUs (AMD EPYC).", "rev-vdW-DF2 force constants of an adsorbate by finite differences in the DFT code (90 atoms): 640 s on 16 vCPUs (AMD EPYC)."]}